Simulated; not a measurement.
{"material": "amorphous Zr₀.₈Ca₀.₂O₁.₈ on GaN", "family": "amorphous insulators on GaN and silicon carbide", "design": {"channel": "GaN", "host": "Zr", "guest": "Ca", "share": 0.2, "nitrogen": 0}, "what": "one periodic stack of amorphous Zr₀.₈Ca₀.₂O₁.₈ and GaN(0001), with two interfaces", "formula": "Ca8Ga120Zr32H18N120O81", "method": "Quenched from the melt with the learned potential PET-MAD, and partly relaxed in r²SCAN with the channel's inner planes held. The barriers use this stack's line-up, HSE06 edges for the channel, and dielectric-dependent PBE0 edges for the vibrating glass. The channel is two mirrored halves, whose backs are capped with hydrogen and face each other across a gap.", "check_against_measurements": {"summary": "Barriers for holes were compared with 18 photoemission values from three groups, mostly of simple oxides on GaN. A change of insulator within one group's values was 0.63 eV off, against 1.03 eV for predicting no change, but among the metal oxides alone it was hardly better than predicting no change. Barriers for electrons failed the same check (1.6 eV off, no better than no change), and oxynitrides, the interface's own dipole and the other properties are unchecked.", "properties": {"barrier for holes": {"bar": "missed, with an error in a change of 0.63 eV, where 0.5 was allowed and predicting no change gives 1.03", "least_change_taken_as_resolved": "0.65 eV"}}, "failed": {"barrier for electrons": "an error in a change of 1.63 eV, against a bar of 0.50 and 1.60 for predicting no change"}}, "known_limit": "Against 12 measured cases on GaN and SiC, ten of this method's conduction edges were within about 0.8 eV, as often high as low. MgO's was about 3 eV too low, and that of an oxide of Al and Ti 1.5 eV too high. So a change in the barrier for electrons between insulators was no better than predicting none.", "caveats": ["By our own rule, a cell is partly crystallised if its cations' strongest Bragg peak is over half a perfect crystal's. Glassy ones have 0.15 to 0.4 of it, and some lie between.", "The hybrid's gaps of these glasses can miss those of real films by about 2 eV either way. Silica's is 9.9 eV against a measured 8.9 (Afanas'ev and Stesmans, 2000), and MgO's barriers on GaN are 2.3 eV for holes and 0.1 for electrons, against a measured 1.2 and 2.8 (Supardan and colleagues, 2019)."], "against_photoemission": "This very pair wasn't compared. In the check's ZrO₂ on GaN, the insulator's conduction edge over the channel's valence edge is 0.32 eV below one group's measured value, and the barrier for holes is 0.75 eV above one group's measured value. This design may miss by another amount.", "quench_ps": 13.8, "partly_crystallised": false, "strongest_bragg_peak_of_the_cations": 0.248, "barriers_ev": {"electrons": 1.882, "holes": 0.781}, "r2scan_gap_at_one_k_point_ev": 2.175, "largest_force_left_ev_angstrom": 0.037, "structure_from_learned_potential": {"lattice_angstrom": [[9.567, 5.524, 0.0], [-9.567, 5.524, 0.0], [0.0, 0.0, 45.712]], "sites_fractional": [["Ga", 0.004, 0.5018, 0.6156], ["Ga", 0.1716, 0.8322, 0.6137], ["Ga", 0.0001, 0.001, 0.6153], ["Ga", 0.1666, 0.3327, 0.616], ["Ga", 0.3324, 0.6663, 0.6136], ["Ga", 0.3305, 0.1613, 0.6165], ["Ga", 0.497, 0.4969, 0.6146], ["Ga", 0.6655, 0.8381, 0.6134], ["Ga", 0.5, 0.0009, 0.6134], ["Ga", 0.663, 0.3309, 0.6051], ["Ga", 0.8317, 0.6673, 0.6058], ["Ga", 0.8345, 0.1637, 0.615], ["N", 0.1662, 0.6645, 0.5992], ["N", 0.3343, 0.001, 0.5992], ["N", 0.1682, 0.1665, 0.6007], ["N", 0.3326, 0.4977, 0.6001], ["N", 0.498, 0.834, 0.5991], ["N", 0.4961, 0.3313, 0.5999], ["N", 0.6638, 0.6666, 0.6], ["N", 0.8334, 0.9989, 0.5994], ["N", 0.6697, 0.1674, 0.5992], ["N", 0.8325, 0.4994, 0.5996], ["N", 0.0013, 0.8329, 0.6004], ["N", 0.9991, 0.3329, 0.6008], ["Ga", 0.167, 0.6664, 0.557], ["Ga", 0.3338, 0.0008, 0.5571], ["Ga", 0.1673, 0.1674, 0.558], ["Ga", 0.3319, 0.4991, 0.5575], ["Ga", 0.499, 0.833, 0.5569], ["Ga", 0.4964, 0.3326, 0.5563], ["Ga", 0.664, 0.6668, 0.5563], ["Ga", 0.8337, 0.0, 0.5571], ["Ga", 0.6673, 0.1641, 0.556], ["Ga", 0.8356, 0.5, 0.5553], ["Ga", 0.0029, 0.8363, 0.5565], ["Ga", 0.0004, 0.333, 0.558], ["N", 0.0, 0.5, 0.543], ["N", 0.1667, 0.8333, 0.543], ["N", 0.0, 0.0, 0.543], ["N", 0.1667, 0.3333, 0.543], ["N", 0.3333, 0.6667, 0.543], ["N", 0.3333, 0.1667, 0.543], ["N", 0.5, 0.5, 0.543], ["N", 0.6667, 0.8333, 0.543], ["N", 0.5, 0.0, 0.543], ["N", 0.6667, 0.3333, 0.543], ["N", 0.8333, 0.6667, 0.543], ["N", 0.8333, 0.1667, 0.543], ["Ga", 0.0, 0.5, 0.5002], ["Ga", 0.1667, 0.8333, 0.5002], ["Ga", 0.0, 0.0, 0.5002], ["Ga", 0.1667, 0.3333, 0.5002], ["Ga", 0.3333, 0.6667, 0.5002], ["Ga", 0.3333, 0.1667, 0.5002], ["Ga", 0.5, 0.5, 0.5002], ["Ga", 0.6667, 0.8333, 0.5002], ["Ga", 0.5, 0.0, 0.5002], ["Ga", 0.6667, 0.3333, 0.5002], ["Ga", 0.8333, 0.6667, 0.5002], ["Ga", 0.8333, 0.1667, 0.5002], ["N", 0.1667, 0.6667, 0.4862], ["N", 0.3333, 1.0, 0.4862], ["N", 0.1667, 0.1667, 0.4862], ["N", 0.3333, 0.5, 0.4862], ["N", 0.5, 0.8333, 0.4862], ["N", 0.5, 0.3333, 0.4862], ["N", 0.6667, 0.6667, 0.4862], ["N", 0.8333, 1.0, 0.4862], ["N", 0.6667, 0.1667, 0.4862], ["N", 0.8333, 0.5, 0.4862], ["N", 0.0, 0.8333, 0.4862], ["N", 1.0, 0.3333, 0.4862], ["Ga", 0.1667, 0.6667, 0.4433], ["Ga", 0.3333, 1.0, 0.4433], ["Ga", 0.1667, 0.1667, 0.4433], ["Ga", 0.3333, 0.5, 0.4433], ["Ga", 0.5, 0.8333, 0.4433], ["Ga", 0.5, 0.3333, 0.4433], ["Ga", 0.6667, 0.6667, 0.4433], ["Ga", 0.8333, 1.0, 0.4433], ["Ga", 0.6667, 0.1667, 0.4433], ["Ga", 0.8333, 0.5, 0.4433], ["Ga", 0.0, 0.8333, 0.4433], ["Ga", 1.0, 0.3333, 0.4433], ["N", 0.0, 0.5, 0.4293], ["N", 0.1667, 0.8333, 0.4293], ["N", 0.0, 0.0, 0.4293], ["N", 0.1667, 0.3333, 0.4293], ["N", 0.3333, 0.6667, 0.4293], ["N", 0.3333, 0.1667, 0.4293], ["N", 0.5, 0.5, 0.4293], ["N", 0.6667, 0.8333, 0.4293], ["N", 0.5, 0.0, 0.4293], ["N", 0.6667, 0.3333, 0.4293], ["N", 0.8333, 0.6667, 0.4293], ["N", 0.8333, 0.1667, 0.4293], ["Ga", 0.0, 0.5, 0.3865], ["Ga", 0.1667, 0.8333, 0.3865], ["Ga", 0.0, 0.0, 0.3865], ["Ga", 0.1667, 0.3333, 0.3865], ["Ga", 0.3333, 0.6667, 0.3865], ["Ga", 0.3333, 0.1667, 0.3865], ["Ga", 0.5, 0.5, 0.3865], ["Ga", 0.6667, 0.8333, 0.3865], ["Ga", 0.5, 0.0, 0.3865], ["Ga", 0.6667, 0.3333, 0.3865], ["Ga", 0.8333, 0.6667, 0.3865], ["Ga", 0.8333, 0.1667, 0.3865], ["N", 0.1667, 0.6667, 0.3725], ["N", 0.3333, 1.0, 0.3725], ["N", 0.1667, 0.1667, 0.3725], ["N", 0.3333, 0.5, 0.3725], ["N", 0.5, 0.8333, 0.3725], ["N", 0.5, 0.3333, 0.3725], ["N", 0.6667, 0.6667, 0.3725], ["N", 0.8333, 1.0, 0.3725], ["N", 0.6667, 0.1667, 0.3725], ["N", 0.8333, 0.5, 0.3725], ["N", 0.0, 0.8333, 0.3725], ["N", 1.0, 0.3333, 0.3725], ["H", 0.3333, 1.0, 0.3502], ["H", 0.1667, 0.1667, 0.3502], ["H", 0.3333, 0.5, 0.3502], ["H", 0.5, 0.8333, 0.3502], ["H", 0.6667, 0.6667, 0.3502], ["H", 0.6667, 0.1667, 0.3502], ["H", 0.8333, 0.5, 0.3502], ["H", 0.0, 0.8333, 0.3502], ["H", 1.0, 0.3333, 0.3502], ["Ga", 0.9997, 0.4982, 0.9988], ["Ga", 0.1664, 0.8335, 0.9998], ["Ga", 0.9952, 0.0011, 0.998], ["Ga", 0.1683, 0.3314, 0.0009], ["Ga", 0.3335, 0.6674, 0.0001], ["Ga", 0.3302, 0.164, 0.0015], ["Ga", 0.5016, 0.5045, 0.001], ["Ga", 0.6667, 0.8342, 0.0003], ["Ga", 0.499, 0.9981, 0.9989], ["Ga", 0.6638, 0.3331, 0.0015], ["Ga", 0.8341, 0.6672, 0.0003], ["Ga", 0.8326, 0.1692, 0.0014], ["N", 0.1644, 0.6645, 0.0133], ["N", 0.3349, 1.0, 0.0144], ["N", 0.163, 0.1623, 0.0143], ["N", 0.3333, 0.5009, 0.0143], ["N", 0.5001, 0.8335, 0.014], ["N", 0.4973, 0.3339, 0.0142], ["N", 0.6682, 0.6697, 0.0147], ["N", 0.831, 0.001, 0.0139], ["N", 0.6631, 0.1656, 0.0141], ["N", 0.8339, 0.4993, 0.0137], ["N", 0.0, 0.8369, 0.0131], ["N", 0.0014, 0.334, 0.0141], ["Ga", 0.1663, 0.6662, 0.0563], ["Ga", 0.334, 0.9999, 0.0568], ["Ga", 0.1657, 0.1655, 0.0568], ["Ga", 0.3334, 0.5003, 0.0569], ["Ga", 0.5002, 0.8336, 0.0566], ["Ga", 0.4996, 0.3334, 0.057], ["Ga", 0.6671, 0.6673, 0.057], ["Ga", 0.8335, 0.9998, 0.0566], ["Ga", 0.6656, 0.1658, 0.0568], ["Ga", 0.834, 0.5002, 0.0566], ["Ga", 0.0005, 0.8346, 0.0561], ["Ga", 0.0005, 0.3339, 0.0568], ["N", 0.0, 0.5, 0.0708], ["N", 0.1667, 0.8333, 0.0708], ["N", 0.0, 0.0, 0.0708], ["N", 0.1667, 0.3333, 0.0708], ["N", 0.3333, 0.6667, 0.0708], ["N", 0.3333, 0.1667, 0.0708], ["N", 0.5, 0.5, 0.0708], ["N", 0.6667, 0.8333, 0.0708], ["N", 0.5, 0.0, 0.0708], ["N", 0.6667, 0.3333, 0.0708], ["N", 0.8333, 0.6667, 0.0708], ["N", 0.8333, 0.1667, 0.0708], ["Ga", 0.0, 0.5, 0.1136], ["Ga", 0.1667, 0.8333, 0.1136], ["Ga", 0.0, 0.0, 0.1136], ["Ga", 0.1667, 0.3333, 0.1136], ["Ga", 0.3333, 0.6667, 0.1136], ["Ga", 0.3333, 0.1667, 0.1136], ["Ga", 0.5, 0.5, 0.1136], ["Ga", 0.6667, 0.8333, 0.1136], ["Ga", 0.5, 0.0, 0.1136], ["Ga", 0.6667, 0.3333, 0.1136], ["Ga", 0.8333, 0.6667, 0.1136], ["Ga", 0.8333, 0.1667, 0.1136], ["N", 0.1667, 0.6667, 0.1276], ["N", 0.3333, 1.0, 0.1276], ["N", 0.1667, 0.1667, 0.1276], ["N", 0.3333, 0.5, 0.1276], ["N", 0.5, 0.8333, 0.1276], ["N", 0.5, 0.3333, 0.1276], ["N", 0.6667, 0.6667, 0.1276], ["N", 0.8333, 1.0, 0.1276], ["N", 0.6667, 0.1667, 0.1276], ["N", 0.8333, 0.5, 0.1276], ["N", 0.0, 0.8333, 0.1276], ["N", 1.0, 0.3333, 0.1276], ["Ga", 0.1667, 0.6667, 0.1704], ["Ga", 0.3333, 1.0, 0.1704], ["Ga", 0.1667, 0.1667, 0.1704], ["Ga", 0.3333, 0.5, 0.1704], ["Ga", 0.5, 0.8333, 0.1704], ["Ga", 0.5, 0.3333, 0.1704], ["Ga", 0.6667, 0.6667, 0.1704], ["Ga", 0.8333, 1.0, 0.1704], ["Ga", 0.6667, 0.1667, 0.1704], ["Ga", 0.8333, 0.5, 0.1704], ["Ga", 0.0, 0.8333, 0.1704], ["Ga", 1.0, 0.3333, 0.1704], ["N", 0.0, 0.5, 0.1845], ["N", 0.1667, 0.8333, 0.1845], ["N", 0.0, 0.0, 0.1845], ["N", 0.1667, 0.3333, 0.1845], ["N", 0.3333, 0.6667, 0.1845], ["N", 0.3333, 0.1667, 0.1845], ["N", 0.5, 0.5, 0.1845], ["N", 0.6667, 0.8333, 0.1845], ["N", 0.5, 0.0, 0.1845], ["N", 0.6667, 0.3333, 0.1845], ["N", 0.8333, 0.6667, 0.1845], ["N", 0.8333, 0.1667, 0.1845], ["Ga", 0.0, 0.5, 0.2273], ["Ga", 0.1667, 0.8333, 0.2273], ["Ga", 0.0, 0.0, 0.2273], ["Ga", 0.1667, 0.3333, 0.2273], ["Ga", 0.3333, 0.6667, 0.2273], ["Ga", 0.3333, 0.1667, 0.2273], ["Ga", 0.5, 0.5, 0.2273], ["Ga", 0.6667, 0.8333, 0.2273], ["Ga", 0.5, 0.0, 0.2273], ["Ga", 0.6667, 0.3333, 0.2273], ["Ga", 0.8333, 0.6667, 0.2273], ["Ga", 0.8333, 0.1667, 0.2273], ["N", 0.1667, 0.6667, 0.2413], ["N", 0.3333, 1.0, 0.2413], ["N", 0.1667, 0.1667, 0.2413], ["N", 0.3333, 0.5, 0.2413], ["N", 0.5, 0.8333, 0.2413], ["N", 0.5, 0.3333, 0.2413], ["N", 0.6667, 0.6667, 0.2413], ["N", 0.8333, 1.0, 0.2413], ["N", 0.6667, 0.1667, 0.2413], ["N", 0.8333, 0.5, 0.2413], ["N", 0.0, 0.8333, 0.2413], ["N", 1.0, 0.3333, 0.2413], ["H", 0.3333, 1.0, 0.2636], ["H", 0.1667, 0.1667, 0.2636], ["H", 0.3333, 0.5, 0.2636], ["H", 0.5, 0.8333, 0.2636], ["H", 0.6667, 0.6667, 0.2636], ["H", 0.6667, 0.1667, 0.2636], ["H", 0.8333, 0.5, 0.2636], ["H", 0.0, 0.8333, 0.2636], ["H", 1.0, 0.3333, 0.2636], ["O", 0.9949, 0.0082, 0.6545], ["O", 0.3133, 0.4034, 0.7667], ["O", 0.6762, 0.8505, 0.8174], ["O", 0.9928, 0.9643, 0.7554], ["O", 0.5276, 0.5153, 0.9609], ["O", 0.0283, 0.3031, 0.7661], ["Ca", 0.3772, 0.3188, 0.6915], ["O", 0.1745, 0.297, 0.8154], ["O", 0.5577, 0.1802, 0.8622], ["O", 0.8278, 0.6725, 0.9607], ["Ca", 0.1841, 0.4894, 0.9346], ["O", 0.606, 0.4136, 0.7907], ["Zr", 0.7823, 0.3973, 0.7909], ["O", 0.4784, 0.5751, 0.8047], ["O", 0.323, 0.6503, 0.7701], ["Zr", 0.795, 0.8707, 0.7345], ["Zr", 0.4915, 0.6534, 0.6751], ["O", 0.4417, 0.9088, 0.7023], ["Ca", 0.0846, 0.5669, 0.8552], ["Zr", 0.7208, 0.0588, 0.802], ["Zr", 0.388, 0.2176, 0.8706], ["O", 0.4845, 0.7704, 0.8576], ["O", 0.2189, 0.8892, 0.7692], ["O", 0.2239, 0.5292, 0.8878], ["O", 0.979, 0.0337, 0.9578], ["O", 0.9902, 0.5175, 0.6544], ["O", 0.0731, 0.6259, 0.7217], ["O", 0.5971, 0.7881, 0.71], ["O", 0.8209, 0.0502, 0.7633], ["Zr", 0.4546, 0.7513, 0.8091], ["O", 0.3311, 0.1647, 0.9601], ["O", 0.2655, 0.5771, 0.8295], ["O", 0.5194, 0.026, 0.6529], ["O", 0.1808, 0.1498, 0.8672], ["O", 0.6486, 0.4992, 0.9099], ["O", 0.3898, 0.1851, 0.8242], ["Zr", 0.0641, 0.9221, 0.8734], ["Zr", 0.1848, 0.4692, 0.7909], ["Zr", 0.7715, 0.2767, 0.8631], ["O", 0.8486, 0.7422, 0.716], ["O", 0.4907, 0.9771, 0.9581], ["O", 0.5365, 0.4699, 0.7273], ["Ca", 0.9909, 0.7087, 0.6826], ["O", 0.6553, 0.3304, 0.9601], ["Zr", 0.2532, 0.9877, 0.8108], ["O", 0.3493, 0.6709, 0.9596], ["O", 0.4186, 0.4025, 0.8514], ["O", 0.8698, 0.63, 0.772], ["Zr", 0.1926, 0.0402, 0.7355], ["Zr", 0.8022, 0.5918, 0.8758], ["O", 0.6879, 0.1901, 0.7721], ["Zr", 0.7086, 0.8545, 0.8631], ["Zr", 0.8444, 0.2272, 0.7379], ["Zr", 0.1586, 0.17, 0.9328], ["O", 0.1561, 0.8973, 0.7066], ["O", 0.678, 0.1511, 0.7102], ["Zr", 0.8151, 0.3488, 0.9356], ["O", 0.6749, 0.0384, 0.8509], ["Ca", 0.7184, 0.6665, 0.8034], ["O", 0.4617, 0.1777, 0.9114], ["O", 0.1569, 0.9954, 0.9146], ["Zr", 0.0379, 0.1939, 0.8521], ["Zr", 0.01, 0.1604, 0.6803], ["O", 0.0167, 0.186, 0.9086], ["Zr", 0.3258, 0.9867, 0.9338], ["Zr", 0.4534, 0.5827, 0.7457], ["Zr", 0.7009, 0.6843, 0.9339], ["Zr", 0.461, 0.9623, 0.8634], ["Zr", 0.4033, 0.3566, 0.8034], ["O", 0.7991, 0.4719, 0.841], ["O", 0.7754, 0.1937, 0.9069], ["O", 0.1936, 0.8514, 0.9608], ["O", 0.8321, 0.0315, 0.7062], ["O", 0.824, 0.4084, 0.7457], ["O", 0.1885, 0.8383, 0.653], ["O", 0.1854, 0.3233, 0.9613], ["O", 0.0117, 0.7188, 0.8711], ["O", 0.9799, 0.3308, 0.8602], ["O", 0.3867, 0.1309, 0.7173], ["Ca", 0.1523, 0.5213, 0.6868], ["O", 0.8496, 0.4456, 0.896], ["O", 0.6715, 0.8411, 0.9583], ["O", 0.64, 0.8341, 0.6532], ["O", 0.655, 0.7141, 0.7599], ["O", 0.9223, 0.0943, 0.8158], ["O", 0.3596, 0.878, 0.8255], ["O", 0.7663, 0.4983, 0.6901], ["O", 0.286, 0.9928, 0.8647], ["O", 0.3376, 0.6563, 0.6537], ["O", 0.3516, 0.158, 0.656], ["O", 0.5036, 0.6532, 0.909], ["Zr", 0.7411, 0.5377, 0.7295], ["O", 0.9726, 0.3144, 0.7032], ["Zr", 0.0417, 0.1379, 0.7807], ["Zr", 0.4928, 0.8123, 0.9327], ["O", 0.5351, 0.9211, 0.783], ["O", 0.6891, 0.6652, 0.8534], ["O", 0.0698, 0.9183, 0.8268], ["O", 0.9908, 0.474, 0.9577], ["O", 0.9163, 0.9879, 0.866], ["Zr", 0.0672, 0.6794, 0.7608], ["Ca", 0.4928, 0.0299, 0.745], ["Ca", 0.806, 0.3335, 0.6762], ["O", 0.1501, 0.1695, 0.7111], ["O", 0.8191, 0.1471, 0.655], ["O", 0.8202, 0.1832, 0.9611], ["O", 0.7948, 0.2602, 0.8189], ["O", 0.8358, 0.7778, 0.9005], ["O", 0.3369, 0.3252, 0.9099], ["Zr", 0.3939, 0.5616, 0.8704], ["O", 0.2385, 0.1383, 0.7797], ["O", 0.3869, 0.8755, 0.9051], ["Zr", 0.3352, 0.9868, 0.6799], ["O", 0.0345, 0.5321, 0.7926], ["Zr", 0.6373, 0.982, 0.6838], ["Zr", 0.4966, 0.3488, 0.9361], ["Zr", 0.8349, 0.0648, 0.9295], ["O", 0.5056, 0.501, 0.6549], ["O", 0.676, 0.9201, 0.9051], ["O", 0.1553, 0.3276, 0.6562], ["O", 0.3504, 0.5342, 0.7067]]}, "structure_after_r2scan": {"lattice_angstrom": [[9.567, 5.524, 0.0], [-9.567, 5.524, 0.0], [0.0, 0.0, 45.712]], "sites_fractional": [["Ga", 0.0051, 0.5015, 0.6165], ["Ga", 0.1724, 0.8325, 0.6143], ["Ga", 0.0002, 0.0013, 0.6155], ["Ga", 0.1672, 0.3326, 0.6162], ["Ga", 0.3335, 0.6663, 0.6144], ["Ga", 0.332, 0.1612, 0.6167], ["Ga", 0.498, 0.4978, 0.6151], ["Ga", 0.6659, 0.8378, 0.6138], ["Ga", 0.5004, 0.0004, 0.614], ["Ga", 0.6641, 0.3312, 0.6061], ["Ga", 0.8327, 0.668, 0.6064], ["Ga", 0.8349, 0.1643, 0.6159], ["N", 0.1671, 0.6646, 0.5997], ["N", 0.3353, 0.0009, 0.5994], ["N", 0.1693, 0.1666, 0.6009], ["N", 0.3334, 0.498, 0.6002], ["N", 0.4984, 0.8337, 0.5993], ["N", 0.4974, 0.3321, 0.6002], ["N", 0.6646, 0.6669, 0.6001], ["N", 0.8336, 0.9997, 0.5997], ["N", 0.6701, 0.1674, 0.5995], ["N", 0.8339, 0.4999, 0.5998], ["N", 0.0024, 0.8338, 0.6004], ["N", 0.9996, 0.3328, 0.601], ["Ga", 0.1673, 0.6664, 0.5575], ["Ga", 0.3339, 0.0007, 0.5574], ["Ga", 0.1674, 0.1675, 0.5583], ["Ga", 0.332, 0.4993, 0.5578], ["Ga", 0.4989, 0.833, 0.5572], ["Ga", 0.4966, 0.3327, 0.5568], ["Ga", 0.6641, 0.6669, 0.5566], ["Ga", 0.8337, 0.0003, 0.5575], ["Ga", 0.6674, 0.1641, 0.5565], ["Ga", 0.8357, 0.5, 0.5558], ["Ga", 0.0031, 0.8364, 0.5568], ["Ga", 0.0004, 0.333, 0.5583], ["N", 0.0, 0.5, 0.543], ["N", 0.1667, 0.8333, 0.543], ["N", 0.0, 0.0, 0.543], ["N", 0.1667, 0.3333, 0.543], ["N", 0.3333, 0.6667, 0.543], ["N", 0.3333, 0.1667, 0.543], ["N", 0.5, 0.5, 0.543], ["N", 0.6667, 0.8333, 0.543], ["N", 0.5, 0.0, 0.543], ["N", 0.6667, 0.3333, 0.543], ["N", 0.8333, 0.6667, 0.543], ["N", 0.8333, 0.1667, 0.543], ["Ga", 0.0, 0.5, 0.5002], ["Ga", 0.1667, 0.8333, 0.5002], ["Ga", 0.0, 0.0, 0.5002], ["Ga", 0.1667, 0.3333, 0.5002], ["Ga", 0.3333, 0.6667, 0.5002], ["Ga", 0.3333, 0.1667, 0.5002], ["Ga", 0.5, 0.5, 0.5002], ["Ga", 0.6667, 0.8333, 0.5002], ["Ga", 0.5, 0.0, 0.5002], ["Ga", 0.6667, 0.3333, 0.5002], ["Ga", 0.8333, 0.6667, 0.5002], ["Ga", 0.8333, 0.1667, 0.5002], ["N", 0.1667, 0.6667, 0.4862], ["N", 0.3333, 1.0, 0.4862], ["N", 0.1667, 0.1667, 0.4862], ["N", 0.3333, 0.5, 0.4862], ["N", 0.5, 0.8333, 0.4862], ["N", 0.5, 0.3333, 0.4862], ["N", 0.6667, 0.6667, 0.4862], ["N", 0.8333, 1.0, 0.4862], ["N", 0.6667, 0.1667, 0.4862], ["N", 0.8333, 0.5, 0.4862], ["N", 0.0, 0.8333, 0.4862], ["N", 1.0, 0.3333, 0.4862], ["Ga", 0.1667, 0.6667, 0.4433], ["Ga", 0.3333, 1.0, 0.4433], ["Ga", 0.1667, 0.1667, 0.4433], ["Ga", 0.3333, 0.5, 0.4433], ["Ga", 0.5, 0.8333, 0.4433], ["Ga", 0.5, 0.3333, 0.4433], ["Ga", 0.6667, 0.6667, 0.4433], ["Ga", 0.8333, 1.0, 0.4433], ["Ga", 0.6667, 0.1667, 0.4433], ["Ga", 0.8333, 0.5, 0.4433], ["Ga", 0.0, 0.8333, 0.4433], ["Ga", 1.0, 0.3333, 0.4433], ["N", 0.0, 0.5, 0.4293], ["N", 0.1667, 0.8333, 0.4293], ["N", 0.0, 0.0, 0.4293], ["N", 0.1667, 0.3333, 0.4293], ["N", 0.3333, 0.6667, 0.4293], ["N", 0.3333, 0.1667, 0.4293], ["N", 0.5, 0.5, 0.4293], ["N", 0.6667, 0.8333, 0.4293], ["N", 0.5, 0.0, 0.4293], ["N", 0.6667, 0.3333, 0.4293], ["N", 0.8333, 0.6667, 0.4293], ["N", 0.8333, 0.1667, 0.4293], ["Ga", 0.0, 0.5, 0.3865], ["Ga", 0.1667, 0.8333, 0.3865], ["Ga", 0.0, 0.0, 0.3865], ["Ga", 0.1667, 0.3333, 0.3865], ["Ga", 0.3333, 0.6667, 0.3865], ["Ga", 0.3333, 0.1667, 0.3865], ["Ga", 0.5, 0.5, 0.3865], ["Ga", 0.6667, 0.8333, 0.3865], ["Ga", 0.5, 0.0, 0.3865], ["Ga", 0.6667, 0.3333, 0.3865], ["Ga", 0.8333, 0.6667, 0.3865], ["Ga", 0.8333, 0.1667, 0.3865], ["N", 0.1667, 0.6667, 0.3725], ["N", 0.3333, 1.0, 0.3725], ["N", 0.1667, 0.1667, 0.3725], ["N", 0.3333, 0.5, 0.3725], ["N", 0.5, 0.8333, 0.3725], ["N", 0.5, 0.3333, 0.3725], ["N", 0.6667, 0.6667, 0.3725], ["N", 0.8333, 1.0, 0.3725], ["N", 0.6667, 0.1667, 0.3725], ["N", 0.8333, 0.5, 0.3725], ["N", 0.0, 0.8333, 0.3725], ["N", 1.0, 0.3333, 0.3725], ["H", 0.3333, 1.0, 0.3502], ["H", 0.1667, 0.1667, 0.3502], ["H", 0.3333, 0.5, 0.3502], ["H", 0.5, 0.8333, 0.3502], ["H", 0.6667, 0.6667, 0.3502], ["H", 0.6667, 0.1667, 0.3502], ["H", 0.8333, 0.5, 0.3502], ["H", 0.0, 0.8333, 0.3502], ["H", 1.0, 0.3333, 0.3502], ["Ga", 0.9986, 0.4973, 0.9984], ["Ga", 0.1665, 0.8335, 0.0001], ["Ga", 0.9965, 0.0019, 0.9965], ["Ga", 0.1697, 0.3313, 1.0], ["Ga", 0.3325, 0.6674, 0.0006], ["Ga", 0.3311, 0.1657, 0.001], ["Ga", 0.5029, 0.5057, 0.001], ["Ga", 0.6668, 0.8336, 0.0007], ["Ga", 0.5, 0.9987, 0.9995], ["Ga", 0.6643, 0.3339, 0.0008], ["Ga", 0.8333, 0.669, 0.0003], ["Ga", 0.8333, 0.1673, 0.0003], ["N", 0.163, 0.6638, 0.0135], ["N", 0.3357, 0.0015, 0.0143], ["N", 0.1632, 0.1623, 0.0138], ["N", 0.3337, 0.5008, 0.0142], ["N", 0.5002, 0.8337, 0.0143], ["N", 0.4985, 0.3344, 0.0141], ["N", 0.6681, 0.67, 0.0153], ["N", 0.8333, 0.001, 0.0135], ["N", 0.6658, 0.1672, 0.0137], ["N", 0.8337, 0.5003, 0.0133], ["N", 0.0008, 0.8384, 0.0129], ["N", 0.0019, 0.333, 0.0135], ["Ga", 0.1658, 0.666, 0.0564], ["Ga", 0.334, 0.0003, 0.0567], ["Ga", 0.1654, 0.1653, 0.0564], ["Ga", 0.3333, 0.5, 0.0567], ["Ga", 0.5002, 0.8336, 0.0568], ["Ga", 0.4997, 0.3334, 0.0568], ["Ga", 0.667, 0.6673, 0.0572], ["Ga", 0.8341, 0.0001, 0.0563], ["Ga", 0.6662, 0.1663, 0.0566], ["Ga", 0.834, 0.5004, 0.0564], ["Ga", 0.0003, 0.8351, 0.0559], ["Ga", 0.0006, 0.3336, 0.0563], ["N", 0.0, 0.5, 0.0708], ["N", 0.1667, 0.8333, 0.0708], ["N", 0.0, 0.0, 0.0708], ["N", 0.1667, 0.3333, 0.0708], ["N", 0.3333, 0.6667, 0.0708], ["N", 0.3333, 0.1667, 0.0708], ["N", 0.5, 0.5, 0.0708], ["N", 0.6667, 0.8333, 0.0708], ["N", 0.5, 0.0, 0.0708], ["N", 0.6667, 0.3333, 0.0708], ["N", 0.8333, 0.6667, 0.0708], ["N", 0.8333, 0.1667, 0.0708], ["Ga", 0.0, 0.5, 0.1136], ["Ga", 0.1667, 0.8333, 0.1136], ["Ga", 0.0, 0.0, 0.1136], ["Ga", 0.1667, 0.3333, 0.1136], ["Ga", 0.3333, 0.6667, 0.1136], ["Ga", 0.3333, 0.1667, 0.1136], ["Ga", 0.5, 0.5, 0.1136], ["Ga", 0.6667, 0.8333, 0.1136], ["Ga", 0.5, 0.0, 0.1136], ["Ga", 0.6667, 0.3333, 0.1136], ["Ga", 0.8333, 0.6667, 0.1136], ["Ga", 0.8333, 0.1667, 0.1136], ["N", 0.1667, 0.6667, 0.1276], ["N", 0.3333, 1.0, 0.1276], ["N", 0.1667, 0.1667, 0.1276], ["N", 0.3333, 0.5, 0.1276], ["N", 0.5, 0.8333, 0.1276], ["N", 0.5, 0.3333, 0.1276], ["N", 0.6667, 0.6667, 0.1276], ["N", 0.8333, 1.0, 0.1276], ["N", 0.6667, 0.1667, 0.1276], ["N", 0.8333, 0.5, 0.1276], ["N", 0.0, 0.8333, 0.1276], ["N", 1.0, 0.3333, 0.1276], ["Ga", 0.1667, 0.6667, 0.1704], ["Ga", 0.3333, 1.0, 0.1704], ["Ga", 0.1667, 0.1667, 0.1704], ["Ga", 0.3333, 0.5, 0.1704], ["Ga", 0.5, 0.8333, 0.1704], ["Ga", 0.5, 0.3333, 0.1704], ["Ga", 0.6667, 0.6667, 0.1704], ["Ga", 0.8333, 1.0, 0.1704], ["Ga", 0.6667, 0.1667, 0.1704], ["Ga", 0.8333, 0.5, 0.1704], ["Ga", 0.0, 0.8333, 0.1704], ["Ga", 1.0, 0.3333, 0.1704], ["N", 0.0, 0.5, 0.1845], ["N", 0.1667, 0.8333, 0.1845], ["N", 0.0, 0.0, 0.1845], ["N", 0.1667, 0.3333, 0.1845], ["N", 0.3333, 0.6667, 0.1845], ["N", 0.3333, 0.1667, 0.1845], ["N", 0.5, 0.5, 0.1845], ["N", 0.6667, 0.8333, 0.1845], ["N", 0.5, 0.0, 0.1845], ["N", 0.6667, 0.3333, 0.1845], ["N", 0.8333, 0.6667, 0.1845], ["N", 0.8333, 0.1667, 0.1845], ["Ga", 0.0, 0.5, 0.2273], ["Ga", 0.1667, 0.8333, 0.2273], ["Ga", 0.0, 0.0, 0.2273], ["Ga", 0.1667, 0.3333, 0.2273], ["Ga", 0.3333, 0.6667, 0.2273], ["Ga", 0.3333, 0.1667, 0.2273], ["Ga", 0.5, 0.5, 0.2273], ["Ga", 0.6667, 0.8333, 0.2273], ["Ga", 0.5, 0.0, 0.2273], ["Ga", 0.6667, 0.3333, 0.2273], ["Ga", 0.8333, 0.6667, 0.2273], ["Ga", 0.8333, 0.1667, 0.2273], ["N", 0.1667, 0.6667, 0.2413], ["N", 0.3333, 1.0, 0.2413], ["N", 0.1667, 0.1667, 0.2413], ["N", 0.3333, 0.5, 0.2413], ["N", 0.5, 0.8333, 0.2413], ["N", 0.5, 0.3333, 0.2413], ["N", 0.6667, 0.6667, 0.2413], ["N", 0.8333, 1.0, 0.2413], ["N", 0.6667, 0.1667, 0.2413], ["N", 0.8333, 0.5, 0.2413], ["N", 0.0, 0.8333, 0.2413], ["N", 1.0, 0.3333, 0.2413], ["H", 0.3333, 1.0, 0.2636], ["H", 0.1667, 0.1667, 0.2636], ["H", 0.3333, 0.5, 0.2636], ["H", 0.5, 0.8333, 0.2636], ["H", 0.6667, 0.6667, 0.2636], ["H", 0.6667, 0.1667, 0.2636], ["H", 0.8333, 0.5, 0.2636], ["H", 0.0, 0.8333, 0.2636], ["H", 1.0, 0.3333, 0.2636], ["O", 0.9913, 0.0051, 0.6546], ["O", 0.3013, 0.3758, 0.7668], ["O", 0.654, 0.8282, 0.8144], ["O", 0.9908, 0.9542, 0.756], ["O", 0.5318, 0.5173, 0.9613], ["O", 0.014, 0.2569, 0.7708], ["Ca", 0.3822, 0.3154, 0.6918], ["O", 0.1588, 0.2643, 0.8183], ["O", 0.5436, 0.1577, 0.8634], ["O", 0.8235, 0.6828, 0.9612], ["Ca", 0.1819, 0.4875, 0.9342], ["O", 0.599, 0.3938, 0.7899], ["Zr", 0.78, 0.3836, 0.7906], ["O", 0.4733, 0.5585, 0.7995], ["O", 0.3022, 0.6238, 0.771], ["Zr", 0.7923, 0.86, 0.735], ["Zr", 0.4926, 0.6529, 0.6765], ["O", 0.4424, 0.9055, 0.7025], ["Ca", 0.0904, 0.5629, 0.8518], ["Zr", 0.7001, 0.0411, 0.8021], ["Zr", 0.3843, 0.2084, 0.8699], ["O", 0.4805, 0.7499, 0.8585], ["O", 0.1994, 0.8642, 0.7723], ["O", 0.2148, 0.5163, 0.8868], ["O", 0.9842, 0.0357, 0.9556], ["O", 0.991, 0.5137, 0.6553], ["O", 0.0774, 0.6223, 0.7221], ["O", 0.6072, 0.7954, 0.7094], ["O", 0.8024, 0.0145, 0.7668], ["Zr", 0.4332, 0.7269, 0.8097], ["O", 0.3339, 0.1692, 0.9597], ["O", 0.263, 0.5457, 0.8293], ["O", 0.5193, 0.0224, 0.6533], ["O", 0.1761, 0.1455, 0.8741], ["O", 0.6459, 0.508, 0.9085], ["O", 0.384, 0.1651, 0.8243], ["Zr", 0.0553, 0.9115, 0.8773], ["Zr", 0.1713, 0.434, 0.7917], ["Zr", 0.7581, 0.2666, 0.863], ["O", 0.8539, 0.7373, 0.7171], ["O", 0.4922, 0.9799, 0.9588], ["O", 0.5322, 0.4529, 0.7281], ["Ca", 0.9927, 0.7045, 0.6843], ["O", 0.6569, 0.3297, 0.9592], ["Zr", 0.2361, 0.9677, 0.8128], ["O", 0.3416, 0.6712, 0.9604], ["O", 0.4217, 0.3935, 0.8496], ["O", 0.8713, 0.6133, 0.7743], ["Zr", 0.1883, 0.0386, 0.7361], ["Zr", 0.808, 0.5876, 0.8754], ["O", 0.6911, 0.1757, 0.7705], ["Zr", 0.7122, 0.8657, 0.8583], ["Zr", 0.849, 0.2059, 0.7394], ["Zr", 0.1667, 0.177, 0.9299], ["O", 0.1579, 0.8966, 0.7072], ["O", 0.6813, 0.1449, 0.7112], ["Zr", 0.8108, 0.3313, 0.9357], ["O", 0.6512, 0.016, 0.8507], ["Ca", 0.7087, 0.6459, 0.8039], ["O", 0.455, 0.1811, 0.9112], ["O", 0.1568, 0.9892, 0.9165], ["Zr", 0.0313, 0.1887, 0.857], ["Zr", 0.0128, 0.1592, 0.6808], ["O", 0.0259, 0.2138, 0.9098], ["Zr", 0.3299, 0.9906, 0.9355], ["Zr", 0.4484, 0.5581, 0.7488], ["Zr", 0.7074, 0.6946, 0.9319], ["Zr", 0.4411, 0.9384, 0.8636], ["Zr", 0.3979, 0.335, 0.8029], ["O", 0.7874, 0.4584, 0.8408], ["O", 0.7625, 0.1719, 0.9055], ["O", 0.1946, 0.8505, 0.9613], ["O", 0.8402, 0.035, 0.7087], ["O", 0.8273, 0.3983, 0.7456], ["O", 0.1873, 0.8377, 0.6534], ["O", 0.192, 0.3236, 0.9605], ["O", 0.0138, 0.7158, 0.8652], ["O", 0.9666, 0.323, 0.8588], ["O", 0.386, 0.1256, 0.7181], ["Ca", 0.1564, 0.5192, 0.6884], ["O", 0.8346, 0.4305, 0.8967], ["O", 0.6673, 0.8386, 0.9594], ["O", 0.6411, 0.8317, 0.6533], ["O", 0.6588, 0.6885, 0.7581], ["O", 0.8895, 0.0627, 0.8244], ["O", 0.3173, 0.8294, 0.8291], ["O", 0.7642, 0.4961, 0.6919], ["O", 0.271, 0.9799, 0.864], ["O", 0.3396, 0.6543, 0.6543], ["O", 0.3549, 0.1564, 0.656], ["O", 0.4828, 0.6389, 0.9131], ["Zr", 0.7408, 0.5335, 0.7318], ["O", 0.9808, 0.311, 0.7056], ["Zr", 0.02, 0.0876, 0.7898], ["Zr", 0.4923, 0.8081, 0.9345], ["O", 0.503, 0.914, 0.7877], ["O", 0.7098, 0.6803, 0.8539], ["O", 0.0582, 0.9477, 0.8262], ["O", 0.9841, 0.4651, 0.9577], ["O", 0.9107, 0.9907, 0.8767], ["Zr", 0.0694, 0.6574, 0.7625], ["Ca", 0.4914, 0.0259, 0.7454], ["Ca", 0.8128, 0.3358, 0.6807], ["O", 0.1545, 0.1652, 0.7098], ["O", 0.8209, 0.1489, 0.656], ["O", 0.818, 0.1695, 0.9597], ["O", 0.7712, 0.2393, 0.8195], ["O", 0.8698, 0.766, 0.903], ["O", 0.3458, 0.344, 0.9084], ["Zr", 0.3898, 0.5424, 0.8744], ["O", 0.2321, 0.1193, 0.781], ["O", 0.3904, 0.8773, 0.9063], ["Zr", 0.3352, 0.9848, 0.6808], ["O", 0.0243, 0.5009, 0.7943], ["Zr", 0.6396, 0.9814, 0.6844], ["Zr", 0.502, 0.359, 0.9353], ["Zr", 0.8406, 0.0577, 0.9263], ["O", 0.5081, 0.5032, 0.6552], ["O", 0.6819, 0.885, 0.906], ["O", 0.155, 0.3254, 0.6562], ["O", 0.3555, 0.5336, 0.7082]]}, "definitions": "The barrier for holes is the channel's valence edge less the insulator's, and that for electrons is the insulator's conduction edge less the channel's. By our own rule, the glass's valence edge passes over one filled level for every 20 anions, which in oxides usually puts it 0.2 to 0.7 eV under the highest, and with nitrogen can put it further. Its conduction edge passes over up to as many empty levels that are spread over fewer than ten atoms.", "run_times": ["r²SCAN and HSE06 on the channel's crystal (4 atoms): 11 s on 16 vCPUs (Intel Xeon).", "melt, quench and vibrations of the glass with PET-MAD, 6 runs (98 atoms): 1,842 to 2,009 s each on 4 vCPUs (AMD EPYC).", "r²SCAN relaxation of the glass in the DFT code, 6 runs (98 atoms): 168 to 707 s each on 16 vCPUs (AMD EPYC, Intel Xeon).", "levels of the glass in the DFT code, once with HSE06 and twice with dielectric-dependent PBE0, 6 runs (98 atoms): 200 to 255 s each on 16 vCPUs (AMD EPYC).", "melt and quench of the insulator on the channel with PET-MAD, 10 runs (289 atoms): 650 to 1,430 s each on 16 vCPUs (AMD EPYC, Intel Xeon).", "r²SCAN relaxation of the stack in the DFT code, 10 runs (379 atoms): 449 to 1,597 s each on 16 vCPUs (AMD EPYC, Intel Xeon)."]}